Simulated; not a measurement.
{"formula": "La2Sn3Bi3", "space_group": "Pmmm", "property": "Bader charges", "method": {"name": "r²SCAN+rVV10, with Bader's analysis of the density", "program": "our DFT code", "known_error": "In our tests on over 100 crystals, our DFT code's and VASP's mean charges of an element differed by 0.01 e in the median, and by about 0.3 e at most, in perchlorates, where our DFT code's match a calculation with all the electrons."}, "notes": ["Sites are numbered by element in the order of the structure's list, and are given only where an element's atoms differ by 0.05 e or more.", "A Bader charge is not an oxidation state: in a salt it's usually smaller, and in an alloy it also counts how the atoms share the space.", "Our own script averages the atoms' charges, and gives any maximum of the density on a bond between two like atoms of a non-metal or metalloid to those atoms.", "Electrons between the atoms, as in an electride, count as an atom's unless the density has a maximum there.", "The values leave out spin–orbit coupling."], "structure": {"cell": {"a": 4.667, "b": 4.935, "c": 10.128}, "sites": [["La", "2q", 0, 0, 0.2427], ["Sn", "1b", 0.5, 0, 0], ["Sn", "1e", 0, 0.5, 0], ["Sn", "1g", 0, 0.5, 0.5], ["Bi", "1d", 0.5, 0, 0.5], ["Bi", "2t", 0.5, 0.5, 0.2418]], "relaxed_in": "r²SCAN+rVV10", "starting_structure": "a calculated one, made by putting other elements into a structure from the Materials Project or the Crystallography Open Database and relaxing it with the learned potential PET-OMat"}, "values": {"mean_charges_e": {"La": 1.41, "Sn": -0.37, "Bi": -0.56}, "charges_of_unlike_sites_e": {"Sn1": -0.45, "Sn2": -0.38, "Sn3": -0.3}, "mean_basin_volumes_Å3": {"La": 23.4, "Sn": 29.5, "Bi": 32.7}}, "ground_state": {"method": "r²SCAN+rVV10", "program": "our DFT code", "energy_above_hull_meV_per_atom": 57, "magnetic_order": "none"}, "run_times": {"this_property": ["Our DFT code, r²SCAN+rVV10 single point with Bader charges (8 atoms, 384 k-points): 13 s on 16 vCPUs (AMD EPYC)."]}}